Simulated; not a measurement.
{"formula": "GdCrF6", "space_group": "R-3", "property": "electric field gradients and quadrupole couplings", "method": {"name": "r²SCAN+U (U = 1 eV on Cr)", "program": "dft", "known_error": "In our tests on 74 crystals, none a known magnet or with a U, 83 quadrupole couplings lay typically 10% from the measured ones, but small ones can be far off, and in four salts with nearly degenerate d orbitals Fe's Mössbauer splittings were mostly 1.6 to 3 times too large."}, "notes": ["The gradients are for atoms at rest. Vzz is the tensor's principal value of largest size. A coupling is the size of eQVzz/h, for the isotope's tabulated quadrupole moment Q (Stone, IAEA, INDC(NDS)-0833, 2021).", "Spin–orbit coupling is left out, which can move the gradients at and beside Gd. In our tests it moved some heavy elements' by next to nothing, and Bi's in Bi₂Se₃ by over half.", "The gradient at Gd is less sure than the known error says: in our tests on three metals, Gd's was 0.4 to 1.6 times the measured one.", "The gradients are those of the magnetic state, whose order, uneven filling of the orbitals or slight distortion can give a site a gradient or an asymmetry that the structure's symmetry forbids. Where it makes a site's atoms differ, the largest is given. An NQR line leaves out the hyperfine field of that order, which would split it.", "The remaining notes are on the crystal's structure and ground state.", "In our tests on five chlorides and bromides, the gap in r²SCAN with a U was up to 1.5 eV too narrow. We have tested no fluoride, whose gap may be several eV too narrow.", "r²SCAN+U can choose the wrong magnetic order, or give one to a crystal that really has none."], "caution": "The crystal's structure or ground state is in some doubt; see the notes after the results.", "values": {"sites": {"Gd": {"Vzz_1e21_V_per_m2": -2.16, "asymmetry": 0.0, "isotope": "155Gd", "quadrupole_coupling_size_MHz": 66.2, "highest_NQR_line_MHz": 33.1}, "Cr": {"Vzz_1e21_V_per_m2": -0.179, "asymmetry": 0.0, "Vzz_axis": "along c", "isotope": "53Cr", "quadrupole_coupling_size_MHz": 0.648, "highest_NQR_line_MHz": 0.324}, "F": {"Vzz_1e21_V_per_m2": 8.82, "asymmetry": 0.12}}}, "structure": {"cell": {"a": 5.403, "c": 14.439}, "sites": [["Gd", "3a", 0, 0, 0], ["Cr", "3b", 0, 0, 0.5], ["F", "18f", 0.0298, 0.3988, 0.2437]], "relaxed_in": "r²SCAN+U (U = 1 eV on Cr)", "starting_structure": "a calculated one, made by putting other elements into a structure from the Materials Project or the Crystallography Open Database and relaxing it with the learned potential PET-OMat"}, "ground_state": {"method": "r²SCAN+U", "program": "dft", "energy_above_hull_meV_per_atom": 60, "magnetic_order": "ferrimagnetic"}, "notes_on_the_results": {"notes": ["By Löwdin's projections, Cr's d orbitals hold 4.02 electrons, and dxy + dx²−y² − (dxz + dyz)/2 − dz² is 0.00, with z along the axis of Vzz. These counts move charge from anions to cations, so they compare only between sites with like neighbours, and to about 0.03 electron. A positive imbalance makes Vzz more positive, but uneven p orbitals, which aren't counted, often outweigh it.", "The remaining notes are on the crystal's structure and ground state.", "The crystal's relaxation moved far from the starting structure."]}, "run_times": {"this_property": ["r²SCAN+U single point with electric field gradients (8 atoms, 400 k-points, spin-polarised): 57 s on 4 vCPUs (Intel Xeon).", "r²SCAN+U single point (8 atoms, 400 k-points, spin-polarised): 84 s on 4 vCPUs (Intel Xeon).", "Together these used 9.4 vCPU-minutes."]}}